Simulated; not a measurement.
{"material": "amorphous Si₅₂Ba₃₀B₁₈ oxide", "nominal_atomic_percent": {"B": 6.9, "Ba": 11.49, "O": 61.69, "Si": 19.92}, "how_its_cells_were_made": "The learned potential PET-MAD-S 1.6 cooled 6 melts of about 100 atoms (starting temperature 4000 to 4400 K) at 110 to 120 K/ps, with its pressure corrected to DFT's, to 45% of their starting temperature, and then to 300 K in a few ps. VASP, in r²SCAN+rVV10 without spin, then relaxed each glass's atoms and volume at 0 K. Springs kept the hot anions from pairing. So fast a quench leaves more disorder than a real glass has, and the composition may really crystallise or unmix.", "caution": "Some of these results are doubtful; see the notes after them.", "cell": "Number 6 of 6. One cell's values scatter about the glass's.", "atoms_in_the_cell": {"B": 8, "Ba": 11, "O": 63, "Si": 20}, "structure": {"method": "A learned potential's quench, last relaxed in r²SCAN+rVV10 by our DFT code.", "cubic_cell_side_angstrom": 11.683, "positions_angstrom": {"B": [[3.39, 6.34, 5.42], [3.93, 2.68, 0.34], [3.29, 3.39, 2.62], [6.14, 5.17, 1.71], [4.72, 7.09, 2.27], [2.81, 4.02, 4.87], [8.15, 1.12, 3.68], [1.48, 9.88, 1.83]], "Ba": [[5.35, 6.79, 7.8], [0.05, 1.08, 2.86], [7.72, 9.5, 9.32], [10.84, 11.13, 10.95], [0.21, 8.08, 8.5], [3.02, 10.88, 9.16], [8.87, 3.92, 0.6], [6.01, 10.67, 5.43], [7.56, 9.5, 1.73], [10.91, 7.89, 3.8], [6.41, 4.3, 4.76]], "O": [[6.72, 1.76, 10.89], [1.68, 1.41, 7.59], [0.79, 5.94, 2.04], [9.39, 1.7, 11.3], [3.46, 9.73, 4.7], [6.93, 4.26, 2.26], [7.13, 8.57, 6.78], [4.17, 9.39, 7.21], [6.45, 1.08, 7.24], [3.51, 3.72, 11.25], [4.7, 6.17, 5.44], [8.61, 11.46, 6.75], [9.79, 6.55, 8.24], [2.18, 3.04, 5.58], [5.37, 11.26, 9.98], [0.71, 10.84, 1.32], [9.68, 7.67, 1.39], [7.12, 8.08, 11.23], [3.88, 7.77, 3.1], [4.74, 1.93, 9.02], [2.5, 8.4, 9.78], [2.5, 5.31, 5.08], [7.16, 1.48, 4.36], [0.96, 0.92, 9.96], [0.5, 10.16, 4.05], [1.63, 9.82, 6.53], [11.18, 11.39, 6.1], [2.8, 10.09, 2.16], [1.02, 8.52, 1.89], [8.27, 0.62, 9.15], [2.64, 7.02, 0.44], [11.09, 3.58, 1.96], [2.53, 5.75, 9.86], [4.71, 7.06, 10.47], [10.05, 4.48, 6.69], [4.02, 1.27, 6.51], [10.47, 10.35, 8.41], [9.14, 0.71, 3.01], [4.22, 1.46, 11.5], [8.71, 2.41, 7.23], [6.33, 5.59, 0.39], [7.33, 6.16, 9.14], [1.66, 3.42, 9.27], [5.27, 7.79, 1.23], [11.41, 6.78, 6.19], [5.35, 3.58, 6.96], [11.1, 2.53, 8.31], [0.09, 7.17, 11.47], [9.7, 9.13, 6.23], [1.94, 3.54, 2.37], [5.12, 5.79, 2.48], [9.96, 8.69, 10.5], [1.03, 4.36, 11.66], [9.46, 6.12, 10.84], [9.2, 4.19, 9.18], [4.13, 2.88, 1.69], [8.79, 6.68, 5.77], [8.1, 11.11, 11.43], [2.74, 7.47, 5.95], [3.73, 3.61, 3.89], [1.81, 0.48, 5.17], [8.07, 8.77, 4.24], [5.36, 10.07, 3.01]], "Si": [[0.87, 10.81, 5.43], [2.45, 1.58, 6.2], [5.94, 7.11, 11.57], [8.31, 8.3, 5.74], [1.13, 7.18, 1.02], [3.91, 9.43, 3.14], [3.07, 7.14, 10.55], [10.02, 10.59, 6.92], [2.18, 4.29, 10.51], [8.02, 1.02, 7.62], [5.32, 1.12, 10.33], [10.11, 7.5, 11.55], [3.07, 9.05, 6.12], [5.15, 2.1, 7.45], [10.07, 6.11, 6.66], [9.81, 3.4, 7.89], [0.73, 4.35, 1.58], [0.88, 2.05, 8.87], [8.12, 0.89, 10.8], [8.83, 5.8, 9.36]]}}, "density": {"method": "The volume that VASP's r²SCAN+rVV10 gave after the learned potential's quench.", "known_error": "It was 4% from the measured density (root mean square) in 45 oxide glasses and dense films.", "g_per_cm3": 3.3}, "thermal_conductivity": {"method": "Calculated by the harmonic theory of Allen and Feldman, in r²SCAN+rVV10 without spin, by our plane-wave PAW DFT code. That relaxed the cell's atoms again at its volume, to 0.003 eV/Å, and found its force constants by perturbation theory, at 500 eV and Γ. They were interpolated to 4×4×4 wavevectors, with the long-ranged forces of the Born charges. A mode's diffusivity sums its couplings to the others by the heat flux, and we gave that sum's delta function a Gaussian's standard deviation of 1.3 meV, which is four spacings of the lower half of the modes. The modes have Bose–Einstein statistics, and the structure is frozen at every temperature. Anharmonicity, the long free paths of sound waves, any electrons' heat and a film's interfaces are left out.", "known_error": "It usually reads low, and it failed its check on films. For about 55 bulk oxide glasses at room temperature, it gave a median 0.8 of the measured value, and 0.65 to 1.1 for eight in ten. About a quarter of those were measured as diffusivities, which we multiplied by our own heat capacities. For 19 oxide and nitride films the median was 0.8 too, but that range was 0.5 to 1.6, and it predicted the changes between one laboratory's films no better than assuming none. In–Zn and In–Ga–Zn oxides read 0.45 to 0.75, and no oxide of Hf or Zr could be checked. Other temperatures are nearly unchecked, and the cold values can be much lower still, as Si₃N₄'s was at 100 K.", "at_300_k_w_per_m_k": 0.507, "along_x_y_and_z_at_300_k_w_per_m_k": [0.535, 0.528, 0.456], "by_temperature_w_per_m_k": {"100 K": 0.297, "150 K": 0.376, "200 K": 0.432, "250 K": 0.474, "300 K": 0.507, "400 K": 0.552, "500 K": 0.582, "600 K": 0.601}}, "dielectric_response": {"method": "Perturbation theory in r²SCAN+rVV10 by our DFT code, on a shifted 2×2×2 mesh, with the ions' part from the harmonic modes at Γ. One soft mode can dominate that part in a cell.", "known_error": "These weren't themselves checked against measurements. In 356 oxide cells both constants were a median 2% above those of a method in VASP, whose static constant erred by about 25% against measured oxides. That one was 1.6 to 1.8 times too high for five of nine films with much La or Zr, and only 0.4 to 0.6 of the four highest measured constants, those of Nb₂O₅, SrTa₂O₆, LaLuO₃ and a bismuth borate.", "electronic_dielectric_constant": 2.49, "static_dielectric_constant": 7.42, "mean_born_charges_e": {"B": 2.14, "Ba": 2.58, "O": -1.71, "Si": 3.12}}, "notes_on_the_results": {"caution": ["In this cell, as last relaxed in r²SCAN+rVV10 by our DFT code, boron has only two neighbours within 2 Å at 1 of 8 sites. The learned potential's fast quench often leaves such atoms, which a real glass needn't have. In r²SCAN+rVV10, cells with them typically have a harmonic mode at 1,800 to 2,100 cm⁻¹, which cells without them lack."]}, "run_times": ["r²SCAN+rVV10 relaxation, perturbation theory with a field and Allen–Feldman sums in our DFT code (102 atoms): 516 s on 16 vCPUs (AMD EPYC)."]}